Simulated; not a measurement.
{"formula": "KPbCuBr5", "space_group": "C2/c", "property": "Bader charges", "method": {"name": "r²SCAN+U+rVV10 (U = 3 eV on Cu), with Bader's analysis of the density", "program": "our DFT code", "known_error": "In our tests on over 100 crystals, our DFT code's and VASP's mean charges of an element differed by 0.01 e in the median, and by about 0.3 e at most, in perchlorates, where our DFT code's match a calculation with all the electrons."}, "notes": ["Sites are numbered by element in the order of the structure's list, and are given only where an element's atoms differ by 0.05 e or more.", "A Bader charge is not an oxidation state: in a salt it's usually smaller, and in an alloy it also counts how the atoms share the space.", "Our own script averages the atoms' charges, and gives any maximum of the density on a bond between two like atoms of a non-metal or metalloid to those atoms.", "The values leave out spin–orbit coupling.", "The remaining notes are on the crystal's structure and ground state.", "In our tests on five chlorides and bromides, the gap in r²SCAN with a U was up to 1.5 eV too narrow.", "r²SCAN+U+rVV10 can choose the wrong magnetic order, or give one to a crystal that really has none.", "Where Cu is beyond divalent, the gap and the moments can be false: r²SCAN with a U gave both to LaCuO₃, whose films are paramagnetic metals (Wang et al., arXiv:2504.07369, 2025)."], "values": {"mean_charges_e": {"K": 0.87, "Pb": 1.21, "Cu": 0.79, "Br": -0.57}, "charges_of_unlike_sites_e": {"Br1": -0.62, "Br2": -0.57, "Br3": -0.55}, "mean_basin_volumes_Å3": {"K": 23.5, "Pb": 24.9, "Cu": 15.1, "Br": 41.1}}, "structure": {"cell": {"a": 8.818, "b": 13.031, "c": 10.365, "beta": 113.69}, "sites": [["K", "4e", 0, 0.3468, 0.25], ["Pb", "4a", 0, 0, 0], ["Cu", "4e", 0, 0.6758, 0.25], ["Br", "4e", 0, 0.1018, 0.25], ["Br", "8f", 0.1011, 0.2142, 0.6171], ["Br", "8f", 0.1478, 0.4413, 0.9369]], "relaxed_in": "r²SCAN+U+rVV10 (U = 3 eV on Cu)", "starting_structure": "a calculated one from the Alexandria database"}, "ground_state": {"method": "r²SCAN+U+rVV10", "program": "our DFT code", "energy_above_hull_meV_per_atom": 86, "magnetic_order": "antiferromagnetic"}, "run_times": {"this_property": ["Our DFT code, r²SCAN+U+rVV10 single point with Bader charges (16 atoms, 84 k-points, spin-polarised): 1.8 min on 16 vCPUs (Intel Xeon)."]}}